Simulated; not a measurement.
{"formula": "Zr2Mn4P3", "space_group": "P-62m", "property": "Bader charges", "method": {"name": "r²SCAN, with Bader's analysis of the density", "program": "our DFT code", "known_error": "In our tests on over 100 crystals, our DFT code's and VASP's mean charges of an element differed by 0.01 e in the median, and by about 0.3 e at most, in perchlorates, where our DFT code's match a calculation with all the electrons."}, "notes": ["Sites are numbered by element in the order of the structure's list, and are given only where an element's atoms differ by 0.05 e or more.", "A Bader charge is not an oxidation state: in a salt it's usually smaller, and in an alloy it also counts how the atoms share the space.", "Our own script averages the atoms' charges, and gives any maximum of the density on a bond between two like atoms of a non-metal or metalloid to those atoms.", "Electrons between the atoms, as in an electride, count as an atom's unless the density has a maximum there.", "The remaining notes are on the crystal's structure and ground state.", "A non-collinear magnetic order, of which none was calculated, may be lower.", "r²SCAN can give a metal moments that are too large, or that the real one lacks, and can choose the wrong order."], "caution": "The crystal's structure or ground state is in some doubt; see the notes after the results.", "values": {"mean_charges_e": {"Zr": 1.6, "Mn": 0.32, "P": -1.49}, "charges_of_unlike_sites_e": {"Zr1": 1.64, "Zr2": 1.53, "Zr3": 1.64, "Mn1": -0.17, "Mn2": 0.35, "Mn3": 0.36, "Mn4": 0.36, "P1": -1.4, "P2": -1.49, "P3": -1.55}, "mean_basin_volumes_Å3": {"Zr": 13.3, "Mn": 11.5, "P": 17.6}}, "structure": {"cell": {"a": 12.711, "c": 3.582}, "sites": [["Zr", "2c", "1/3", "2/3", 0], ["Zr", "3f", 0.46, 0, 0], ["Zr", "3g", 0.8292, 0, 0.5], ["Mn", "1a", 0, 0, 0], ["Mn", "3g", 0.285, 0, 0.5], ["Mn", "6j", 0.1699, 0.3711, 0], ["Mn", "6k", 0.1267, 0.6625, 0.5], ["P", "3f", 0.1721, 0, 0], ["P", "3f", 0.6676, 0, 0], ["P", "6k", 0.1694, 0.4943, 0.5]], "relaxed_in": "r²SCAN", "starting_structure": "a calculated one from the Materials Project"}, "ground_state": {"method": "r²SCAN", "program": "our DFT code", "energy_above_hull_meV_per_atom": 26, "magnetic_order": "antiferromagnetic"}, "notes_on_the_results": {"notes": ["The remaining notes are on the crystal's structure and ground state.", "In its magnetic order, a distortion shifts atoms by up to 0.02 Å, which is averaged out in the structure that is given."]}, "run_times": {"this_property": ["Our DFT code, r²SCAN single point with Bader charges (72 atoms, 112 k-points, spin-polarised): 12 min on 32 vCPUs (AMD EPYC)."]}}